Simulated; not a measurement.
{"formula": "ZrTa3Fe8", "space_group": "R3m", "property": "relaxed structure and formation energy", "method": {"name": "r²SCAN", "program": "dft", "known_error": "On magnetic metals in our tests, it missed measured formation enthalpies by 0.08 eV per atom and volumes by 2% on average. Its competing phases and elements may have used any of our builds. Put on one zero, their energies agreed within 0.13 meV per atom in nine of ten, but about one magnetic run in fifty ended in another state."}, "notes": ["A learned potential took the relaxation's first steps, and DFT finished it. No distortion of lower symmetry was looked for, except any that an order of spins or orbitals brings, so the crystal may be unstable against one.", "The values with spin–orbit coupling rest on a further run, with no atom moved and the spins started along c. All the others leave it out.", "The hull is built from a list of measured and predicted phases of these elements, in the same method. Most of those were relaxed by a learned potential and then loosely by DFT, which in a few left the potential's cell as it was.", "In our tests the cohesive energies of 22 transition metals missed by 0.4 eV per atom on average, and a compound carries its elements' errors in proportion.", "The states at the Fermi level are averaged over about 0.1 eV.", "A label such as Ta1 counts that element's sites, in the structure's order.", "The formation energy is relative to ω-Zr (lower in r²SCAN than its usual form), bcc Ta and ferromagnetic bcc Fe.", "Our list of phases has no other structure of this formula, so none was compared.", "r²SCAN puts the magnetic metals Cr, Fe and Co too low in energy beside many of their compounds, so one that has been made can seem unstable, most of all where that element is among its competing phases. In our tests, the formation energies of CoSb, Co₂P, Zr₂Co, HfCo₂, FeGe, FeSi and Cr₃Si lay about 0.1 to 0.2 eV per atom above measured ones, but those of Pt's alloys with Cr or Fe (CrPt₃, FePt, FePt₃ and Fe₃Pt) lay about as far below.", "r²SCAN can give a metal moments that are too large, or that the real one lacks, and can choose the wrong order."], "values": {"formation_energy_eV_per_atom": -0.094, "energy_above_hull_meV_per_atom": 18, "cohesive_energy_eV_per_atom": 5.67, "band_gap_eV": 0.0, "states_at_fermi_level_per_eV_per_atom": 0.87, "unenhanced_sommerfeld_coefficient_mJ_per_K2_per_mol_of_atoms": 2.06, "density_g_per_cm3": 10.86, "volume_Å3_per_atom": 13.77, "magnetic_order": "ferrimagnetic", "kind_of_order_is_decided_in_this_method": true, "net_moment_μB_per_formula_unit": 15.98, "formation_energy_with_spin_orbit_eV_per_atom": -0.098, "band_gap_with_spin_orbit_eV": 0.0, "states_at_fermi_level_with_spin_orbit_per_eV_per_atom": 0.85, "dimensions_of_bonding": 3, "is_polar": true, "nearest_neighbours_Å": {"Fe–Fe": 2.43, "Ta–Fe": 2.8, "Zr–Fe": 2.87}, "neighbours": {"Zr": "12 Fe (9 at 2.87 and 3 at 2.89 Å) and 4 Ta (3 at 3.02 and 1 at 3.04 Å)", "Ta1": "12 Fe (3 at 2.80, 3 at 2.86 and 6 at 2.89 Å), 3 Ta at 2.97 Å and 1 Zr at 3.04 Å", "Ta2": "12 Fe (3 at 2.83, 3 at 2.86 and 6 at 2.87 Å) and 4 Ta (1 at 2.95 and 3 at 2.97 Å)", "Ta3": "12 Fe (6 at 2.84, 3 at 2.88 and 3 at 2.95 Å), 1 Ta at 2.95 Å and 3 Zr at 3.02 Å", "Fe1": "6 Fe (3 at 2.45 and 3 at 2.47 Å), 3 Zr at 2.87 Å and 3 Ta at 2.88 Å [icosahedron]", "Fe2": "6 Fe at 2.43 Å and 6 Ta at 2.86 Å [icosahedron]", "Fe3": "6 Fe (1 at 2.43, 4 at 2.44 and 1 at 2.47 Å), 4 Ta (1 at 2.83, 2 at 2.89 and 1 at 2.95 Å) and 2 Zr at 2.87 Å [icosahedron]", "Fe4": "6 Fe (1 at 2.43, 2 at 2.44 and 3 at 2.45 Å), 5 Ta (1 at 2.80, 2 at 2.84 and 2 at 2.87 Å) and 1 Zr at 2.89 Å [icosahedron]"}, "lowest_mixture_of_other_formulas": [{"formula": "TaFe2", "space_group": "P6_3/mmc", "share_of_atoms": 0.75, "formation_energy_eV_per_atom": -0.083, "structure_is_from": "the Materials Project"}, {"formula": "ZrFe2", "space_group": "Fd-3m", "share_of_atoms": 0.25, "formation_energy_eV_per_atom": -0.199, "structure_is_from": "the Materials Project"}], "energy_above_that_mixture_meV_per_atom": 18}, "structure": {"cell": {"a": 4.887, "c": 23.97}, "sites": [["Zr", "3a", 0, 0, 0], ["Ta", "3a", 0, 0, 0.127], ["Ta", "3a", 0, 0, 0.4986], ["Ta", "3a", 0, 0, 0.6216], ["Fe", "3a", 0, 0, 0.3116], ["Fe", "3a", 0, 0, 0.8122], ["Fe", "9b", 0.1667, 0.8333, 0.3962], ["Fe", "9b", 0.1669, 0.8331, 0.8946]], "relaxed_in": "r²SCAN", "before_relaxation": {"source": "a calculated one from the Alexandria database", "space_group": "R3m", "cell": {"a": 4.854, "c": 23.774}, "sites": [["Zr", "3a", 0, 0, 0], ["Ta", "3a", 0, 0, 0.1264], ["Ta", "3a", 0, 0, 0.4995], ["Ta", "3a", 0, 0, 0.6225], ["Fe", "3a", 0, 0, 0.3118], ["Fe", "3a", 0, 0, 0.8126], ["Fe", "9b", 0.1666, 0.8334, 0.3967], ["Fe", "9b", 0.1673, 0.8327, 0.8946]]}}, "notes_on_the_results": {"notes": ["The relaxed crystal is itself among the listed phases, one from Alexandria."]}, "run_times": {"relaxation_and_ground_state": ["The learned potential PET-OMat, first guess at the structure, which DFT may not use (12 atoms): 13 s on 4 vCPUs (AMD EPYC).", "r²SCAN single point, 2 runs (12 atoms, spin-polarised): 42 s (64 k-points) and 81 s (256 k-points, light settings) on 4 vCPUs (AMD EPYC).", "r²SCAN relaxation, 4 runs (spin-polarised): from 23 s (12 atoms, 256 k-points, 6 steps) to 37 s (24 atoms, 128 k-points, 6 steps) on 16 vCPUs (AMD EPYC), summing to 2.0 min.", "r²SCAN single point, 9 runs (12 atoms, 256 k-points, light settings): from 16 s to 41 s (spin-polarised) on 4 vCPUs (AMD EPYC), summing to 4.3 min.", "r²SCAN single point, 14 runs (spin-polarised): from 18 s (24 atoms, 128 k-points, light settings) to 44 s (12 atoms, 784 k-points) on 16 vCPUs, summing to 6.7 min.", "r²SCAN single point with band energies (12 atoms, 784 k-points, bands at 154 k-points, spin-polarised): 46 s on 16 vCPUs (AMD EPYC).", "r²SCAN single point with density of states (12 atoms, 108 k-points, 864-point k-mesh for the density of states, spin-polarised): 20 s on 16 vCPUs (AMD EPYC).", "r²SCAN+SOC single point with density of states (12 atoms, 108 k-points, 864-point k-mesh for the density of states): 56 s on 16 vCPUs (AMD EPYC).", "Together these used 3.3 vCPU-hours."]}}